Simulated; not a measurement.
{"formula": "K3Y2UTe6", "space_group": "C2/m", "property": "relaxed structure and formation energy", "method": {"name": "r²SCAN+rVV10", "program": "dft", "known_error": "On compounds of Pa to Cm in our tests, with or without rVV10, it missed over 50 measured formation enthalpies by 0.07 to 0.08 eV per atom and 147 volumes by 2.2% on average. Its competing phases and elements may have used any of our builds. Put on one zero, their energies agreed within 0.13 meV per atom in nine of ten, but about one magnetic run in fifty ended in another state."}, "notes": ["A learned potential took the relaxation's first steps, and DFT finished it. No distortion of lower symmetry was looked for, except any that an order of spins or orbitals brings, so the crystal may be unstable against one.", "The values with spin–orbit coupling rest on a further run, with no atom moved and the spins started along c. All the others leave it out. With Pa to Cm we haven't tested the coupling's effect on the formation energy against measurement, and it can differ much between functionals and between programs.", "The hull is built from a list of measured and predicted phases of these elements, in the same method. Most of those were relaxed by a learned potential and then loosely by DFT, which in a few left the potential's cell as it was.", "In our tests the cohesive energies of 22 transition metals missed by 0.4 eV per atom on average, and a compound carries its elements' errors in proportion.", "In our tests the cohesive energies of Th to Cm missed by up to 1 eV per atom.", "A label such as K1 counts that element's sites, in the structure's order.", "The formation energy is relative to bcc K, hcp Y (ferromagnetic in r²SCAN+rVV10, unlike the real metal; the moments lower that metal by about 40 meV per Y atom), α-U and trigonal Te.", "Our list of phases has no other structure of this formula, so none was compared.", "A partly filled 5f shell has several states in r²SCAN, and a calculation can end in one that is up to 0.1 eV per atom above the lowest, with another gap and another ranking of the magnetic orders.", "The moments on uranium are the spins alone, without the orbital moment, which opposes the spin and is usually as large or larger. The real moments on uranium, and their order, may be quite different, or they may vanish.", "Uranium has no stable isotope, so this crystal is radioactive.", "Its two gaps alone don't show whether spin–orbit coupling has inverted the bands.", "With spin–orbit coupling a gap in r²SCAN+rVV10 is usually too narrow, unless the bands are inverted, so it needn't be nearer the real one than the gap without.", "r²SCAN+rVV10 can choose the wrong magnetic order, or give one to a crystal that really has none."], "caution": "Some of these results are doubtful; see the notes after them.", "structure": {"cell": {"a": 7.812, "b": 13.53, "c": 8.512, "beta": 107.83}, "sites": [["K", "2a", 0, 0, 0], ["K", "4g", 0, 0.3355, 0], ["Y", "4h", 0, 0.167, 0.5], ["U", "2d", 0, 0.5, 0.5], ["Te", "4i", 0.2306, 0, 0.7134], ["Te", "8j", 0.2417, 0.3298, 0.7142]], "relaxed_in": "r²SCAN+rVV10", "before_relaxation": {"source": "a calculated one from the Alexandria database", "space_group": "C2/m", "cell": {"a": 7.825, "b": 13.556, "c": 8.662, "beta": 107.52}, "sites": [["K", "2a", 0, 0, 0], ["K", "4g", 0, 0.3339, 0], ["Y", "4h", 0, 0.1668, 0.5], ["U", "2d", 0, 0.5, 0.5], ["Te", "4i", 0.2329, 0, 0.7104], ["Te", "8j", 0.2389, 0.3314, 0.7106]]}}, "values": {"formation_energy_eV_per_atom": -1.525, "energy_above_hull_meV_per_atom": 2, "cohesive_energy_eV_per_atom": 4.23, "band_gap_eV": 0.41, "gap_is_direct": false, "least_direct_gap_eV": 0.46, "density_g_per_cm3": 5.04, "volume_Å3_per_atom": 35.69, "magnetic_order": "ferromagnetic", "kind_of_order_is_decided_in_this_method": false, "net_moment_μB_per_formula_unit": 3.0, "formation_energy_with_spin_orbit_eV_per_atom": -1.507, "band_gap_with_spin_orbit_eV": 0.24, "dimensions_of_bonding": 3, "is_polar": false, "nearest_neighbours_Å": {"Y–Te": 3.1, "U–Te": 3.17, "K–Te": 3.45}, "neighbours": {"K1": "6 Te (2 at 3.45 and 4 at 3.50 Å) [KTe₆ octahedron, angles 80 to 100°]", "K2": "6 Te (2 at 3.46, 2 at 3.49 and 2 at 3.51 Å) [KTe₆ octahedron, angles 80 to 101°]", "Y": "6 Te (2 at 3.10 and 4 at 3.11 Å) [YTe₆ octahedron]", "U": "6 Te (2 at 3.17 and 4 at 3.18 Å) [UTe₆ octahedron, angles 87 to 93°]", "Te1": "2 Y at 3.11 Å, 1 U at 3.17 Å and 3 K (1 at 3.45 and 2 at 3.49 Å)", "Te2": "2 Y at 3.10 and 3.11 Å, 1 U at 3.18 Å and 3 K (1 at 3.46, 1 at 3.50 and 1 at 3.51 Å)"}, "lowest_mixture_of_other_formulas": [{"formula": "KYTe2", "space_group": "R-3m", "share_of_atoms": 0.667, "formation_energy_eV_per_atom": -1.666, "structure_is_from": "the Materials Project"}, {"formula": "KUTe2", "space_group": "R-3m", "share_of_atoms": 0.333, "formation_energy_eV_per_atom": -1.249, "structure_is_from": "Alexandria"}], "energy_above_that_mixture_meV_per_atom": 2}, "notes_on_the_results": {"notes": ["Through its 6 Te, Y shares edges with 3 Y and 3 U. Through its 6 Te, U shares edges with 6 Y. That count leaves out K.", "The magnetic order is undecided, since the lowest states are too close to rank with confidence.", "The gap depends on the order: in r²SCAN+rVV10 and on the same k-points, another state, with opposed spins and no net moment, has a gap that is 0.09 eV wider.", "The band gap is indirect, from a point near k = (0.66, 0, −0.45) to the zone-boundary point k = (0, 1, 0). Both edges of the gap belong to the majority spin. The least direct gap within one spin lies at the zone-boundary point k = (0, 1, 0). Here k is in the reciprocal axes of the conventional cell.", "In r²SCAN+rVV10, a gap as narrow as this crystal's is often half the real one, or less."]}, "run_times": {"relaxation_and_ground_state": ["The learned potential PET-OMat, first guess at the structure, which DFT may not use (12 atoms): 10 s on 4 vCPUs (AMD EPYC).", "r²SCAN+rVV10 single point, 2 runs (12 atoms, spin-polarised): 29 s (30 k-points, light settings) and 95 s (3×3×3 k-mesh) on 4 vCPUs.", "r²SCAN+rVV10 single point, 8 runs (spin-polarised): from 23 s (12 atoms, 36 k-points, light settings) to 67 s (12 atoms, 128 k-points) on 16 vCPUs (Intel Xeon), summing to 5.5 min.", "r²SCAN+rVV10 relaxation, 4 runs (spin-polarised): from 2.3 min (12 atoms, 100 k-points, 2 steps) to 8.6 min (24 atoms, 64 k-points, 2 steps) on 16 vCPUs (Intel Xeon), summing to 18 min.", "r²SCAN+rVV10 single point (12 atoms, 30 k-points, light settings): 13 s on 4 vCPUs (AMD EPYC).", "r²SCAN+rVV10 single point, 2 runs (24 atoms, 18 k-points, spin-polarised, light settings): 71 to 74 s each on 16 vCPUs (Intel Xeon).", "r²SCAN+rVV10 single point with band energies, 4 runs (12 atoms, spin-polarised): from 52 s (30 k-points, bands at 15 k-points) to 2.5 min (128 k-points, bands at 85 k-points) on 16 vCPUs (Intel Xeon), summing to 6.9 min.", "r²SCAN+rVV10+SOC single point with band energies, 2 runs (12 atoms, 30 k-points): 9.0 min (bands at 15 k-points) and 24 min (with a search for the band edges over many further k-points) on 16 vCPUs (Intel Xeon).", "Together these used 18 vCPU-hours."]}}